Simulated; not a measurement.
{"formula": "AgMoO3F", "space_group": "P2_1/m", "property": "dielectric response", "method": {"name": "r²SCAN perturbation theory, at 0 K", "program": "dft", "known_error": "In our tests against measurements, in r²SCAN, electronic permittivities under 5, in transition metals' compounds, were typically 10% off (4 crystals), and static ones under 20 were 4% off (85, mostly measured at room temperature)."}, "notes": ["The indices and the reflectance, at normal incidence, hold well below the gap and above the vibrations, and the polarisability is by Clausius and Mossotti's relation. A single permittivity is a mean over directions, and the single index and the reflectance follow from the mean electronic permittivity. The principal indices are listed lowest first, and the birefringence is their spread.", "Tensors have x along a and y in the plane of a and b, and a Born tensor is that of the atom at its site's listed position, with a row for each direction of the field. An element's sites are numbered in the structure's order.", "The listed frequencies are harmonic, at Γ and transverse, with each degenerate set given once. Stability away from Γ wasn't calculated.", "The remaining notes are on the crystal's structure and ground state.", "r²SCAN puts Cu's and Ag's filled d levels too high, so such a compound's gap is typically 0.8 to 1.5 eV too narrow, and can close."], "caution": "Some of these results are doubtful; see the notes after them.", "structure": {"cell": {"a": 6.751, "b": 3.692, "c": 7.683, "beta": 117.95}, "sites": [["Ag", "2e", 0.0843, 0.25, 0.1806], ["Mo", "2e", 0.4271, 0.25, 0.7841], ["O", "2e", 0.2874, 0.25, 0.5348], ["O", "2e", 0.5695, 0.25, 0.1394], ["O", "2e", 0.7096, 0.25, 0.8331], ["F", "2e", 0.1407, 0.25, 0.8147]], "relaxed_in": "r²SCAN", "starting_structure": "a guess, made by putting other elements into another crystal's structure, and relaxing or resizing it with learned potentials"}, "values": {"static_permittivity": 15.6, "electronic_permittivity": 4.89, "ionic_permittivity": 10.7, "refractive_index": 2.21, "principal_refractive_indices": [1.981, 2.264, 2.371], "birefringence": 0.391, "reflectance_below_the_gap": 0.142, "electronic_polarisability_Å3_per_formula_unit": 11.4, "static_permittivity_tensor": [[10.3, 0, 0.99], [0, 27.8, 0], [0.99, 0, 8.56]], "electronic_permittivity_tensor": [[5.09, 0, 0.22], [0, 5.62, 0], [0.22, 0, 3.96]], "born_charges_e": [{"site": "Ag", "mean": 1.38, "tensor": [[1.51, 0, 0.2], [0, 1.26, 0], [0.11, 0, 1.36]]}, {"site": "Mo", "mean": 5.87, "tensor": [[4.99, 0, -0.12], [0, 8.27, 0], [0.32, 0, 4.35]]}, {"site": "O1", "mean": -1.28, "tensor": [[-0.47, 0, -0.3], [0, -0.73, 0], [-0.15, 0, -2.65]]}, {"site": "O2", "mean": -2.87, "tensor": [[-0.9, 0, 0.6], [0, -6.2, 0], [0.26, 0, -1.52]]}, {"site": "O3", "mean": -1.41, "tensor": [[-2.09, 0, -0.54], [0, -1.31, 0], [-0.52, 0, -0.84]]}, {"site": "F", "mean": -1.68, "tensor": [[-3.05, 0, 0.16], [0, -1.3, 0], [-0.02, 0, -0.7]]}], "infrared_active_frequencies_cm-1": [77, 82, 118, 134, 206, 217, 239, 282, 322, 361, 421, 440, 539, 801, 969], "permittivity_that_each_adds": [2.16, 0.95, 0.5, 0.4, 0.33, 0.12, 2.74, 0.75, 0.23, 0.12, 0.03, 0.69, 1.4, 0.14, 0.11], "other_optical_frequencies_cm-1": [24, 67, 76, 90, 105, 145, 170, 199, 206, 247, 295, 329, 378, 418, 454, 632, 798, 986], "highest_polar_longitudinal_frequency_cm-1": 1012}, "ground_state": {"method": "r²SCAN", "program": "dft", "energy_above_hull_meV_per_atom": 0, "magnetic_order": "none"}, "notes_on_the_results": {"notes": ["The k-mesh may be coarse for the vibrations. It wasn't refined further, since a small error in their forces would change the static permittivity by under 4%.", "Of the 10.7 that the ions add to the mean permittivity, 2.74 comes from the vibration at 239 cm⁻¹ (kinetic energy 75% F), 2.16 from that at 77 cm⁻¹ (46% Ag, 39% Mo and 14% O) and 1.40 from that at 539 cm⁻¹ (92% O). The polar vibrations' mean frequency, weighted by what each adds and taken over inverse squares, is 129 cm⁻¹.", "The lowest optical vibration's kinetic energy is 31% O, 29% Ag, 26% Mo and 14% F, and the highest one's 86% O and 14% Mo.", "The structure's symmetry forbids piezoelectricity.", "The remaining notes are on the crystal's structure and ground state.", "The crystal's relaxation moved far from the starting structure."]}, "run_times": {"this_property": ["r²SCAN DFPT Γ-point phonons, permittivity and Born charges with their ground state (12 atoms, 96 k-points, further k-points of its own for the field's response): 89 s on 16 vCPUs (Intel Xeon)."]}}